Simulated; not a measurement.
{"formula": "Sr2Ni3RhSb4", "space_group": "P-4m2", "property": "relaxed structure and formation energy", "method": {"name": "r²SCAN", "program": "dft", "known_error": "On compounds other than oxides and halides in our tests, it missed measured formation enthalpies by 0.06 eV per atom and volumes by 1.6% on average. Its competing phases and elements may have used any of our builds. Put on one zero, their energies agreed within 0.13 meV per atom in nine of ten, but about one magnetic run in fifty ended in another state."}, "notes": ["A learned potential took the relaxation's first steps, and DFT finished it. No distortion of lower symmetry was looked for, except any that an order of spins or orbitals brings, so the crystal may be unstable against one.", "The values with spin–orbit coupling rest on a further run, with no atom moved. All the others leave it out.", "The hull is built from a list of measured and predicted phases of these elements, in the same method. Most of those were relaxed by a learned potential and then loosely by DFT, which in a few left the potential's cell as it was.", "In our tests the cohesive energies of 22 transition metals missed by 0.4 eV per atom on average, and a compound carries its elements' errors in proportion.", "The states at the Fermi level are averaged over about 0.1 eV.", "A label such as Ni1 counts that element's sites, in the structure's order.", "Our list of phases has no other structure of this formula, so none was compared."], "values": {"formation_energy_eV_per_atom": -0.615, "energy_above_hull_meV_per_atom": 15, "cohesive_energy_eV_per_atom": 3.93, "band_gap_eV": 0.0, "states_at_fermi_level_per_eV_per_atom": 0.63, "unenhanced_sommerfeld_coefficient_mJ_per_K2_per_mol_of_atoms": 1.48, "density_g_per_cm3": 7.44, "volume_Å3_per_atom": 21.02, "magnetic_order": "none", "formation_energy_with_spin_orbit_eV_per_atom": -0.612, "band_gap_with_spin_orbit_eV": 0.0, "states_at_fermi_level_with_spin_orbit_per_eV_per_atom": 0.63, "dimensions_of_bonding": 3, "is_polar": false, "nearest_neighbours_Å": {"Ni–Sb": 2.57, "Rh–Sb": 2.62, "Sr–Ni": 3.38}, "neighbours": {"Sr": "6 Ni (2 at 3.38 and 4 at 3.49 Å), 2 Rh at 3.38 Å and 8 Sb (4 at 3.42 and 4 at 3.45 Å) [1 more Sb at 3.82 Å]", "Ni1": "4 Sb at 2.62 Å, 4 Rh at 3.21 Å and 4 Sr at 3.38 Å", "Ni2": "5 Sb (1 at 2.57 and 4 at 2.58 Å) and 4 Sr at 3.49 Å", "Rh": "4 Sb at 2.62 Å, 4 Ni at 3.21 Å and 4 Sr at 3.38 Å", "Sb1 and Sb2": "4 Ni at 2.58 Å, 4 Sb at 3.21 Å and 4 Sr at 3.45 Å", "Sb3": "3 Ni (1 at 2.57 and 2 at 2.62 Å), 2 Rh at 2.62 Å and 4 Sr at 3.42 Å [1 more Sr at 3.82 Å]"}, "lowest_mixture_of_other_formulas": [{"formula": "SrNiRhSb2", "space_group": "P4/nmm", "share_of_atoms": 0.5, "formation_energy_eV_per_atom": -0.687, "structure_is_from": "OQMD"}, {"formula": "NiSb", "space_group": "P6_3/mmc", "share_of_atoms": 0.24, "formation_energy_eV_per_atom": -0.255, "structure_is_from": "the Materials Project"}, {"formula": "Sr5Sb4", "space_group": "Cmce", "share_of_atoms": 0.18, "formation_energy_eV_per_atom": -1.251, "structure_is_by_analogy": true}, {"formula": "Ni", "share_of_atoms": 0.08}], "energy_above_that_mixture_meV_per_atom": 15}, "structure": {"cell": {"a": 4.537, "c": 10.212}, "sites": [["Sr", "2g", 0, 0.5, 0.2454], ["Ni", "1a", 0, 0, 0], ["Ni", "2g", 0, 0.5, 0.6201], ["Rh", "1b", 0.5, 0.5, 0], ["Sb", "1c", 0.5, 0.5, 0.5], ["Sb", "1d", 0, 0, 0.5], ["Sb", "2g", 0, 0.5, 0.8717]], "relaxed_in": "r²SCAN", "before_relaxation": {"source": "a calculated one from the Alexandria database", "space_group": "P-4m2", "cell": {"a": 4.571, "c": 10.289}, "sites": [["Sr", "2g", 0, 0.5, 0.2447], ["Ni", "1a", 0, 0, 0], ["Ni", "2g", 0, 0.5, 0.6216], ["Rh", "1b", 0.5, 0.5, 0], ["Sb", "1c", 0.5, 0.5, 0.5], ["Sb", "1d", 0, 0, 0.5], ["Sb", "2g", 0, 0.5, 0.8715]]}}, "notes_on_the_results": {"notes": ["The formation energy is relative to fcc Sr (ferromagnetic in r²SCAN, unlike the real metal; the moments lower that metal by about 8 meV per Sr atom), ferromagnetic fcc Ni, fcc Rh and rhombohedral Sb.", "No lower state came from starting with parallel or opposed spins."]}, "run_times": {"relaxation_and_ground_state": ["The learned potential PET-OMat, first guess at the structure, which DFT may not use (10 atoms): 11 s on 4 vCPUs (AMD EPYC).", "r²SCAN single point, 10 runs: from 12 s (10 atoms, 144 k-points, light settings) to 68 s (20 atoms, 72 k-points, spin-polarised, light settings) on 4 vCPUs (Intel Xeon), summing to 5.9 min.", "r²SCAN single point (20 atoms, 72 k-points, spin-polarised, light settings): 35 s on 16 vCPUs (AMD EPYC).", "r²SCAN relaxation, 2 runs (10 atoms, 4 steps): 11 s (192 k-points) and 18 s (432 k-points) on 16 vCPUs (AMD EPYC).", "r²SCAN single point with band energies (10 atoms, 216 k-points, bands at 121 k-points): 14 s on 16 vCPUs (AMD EPYC).", "r²SCAN single point with density of states (10 atoms, 147 k-points, 1,176-point k-mesh for the density of states): 11 s on 16 vCPUs (AMD EPYC).", "r²SCAN+SOC single point with density of states (10 atoms, 147 k-points, 1,176-point k-mesh for the density of states): 91 s on 16 vCPUs (AMD EPYC).", "Together these used 72 vCPU-minutes."]}}